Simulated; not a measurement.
{"formula": "Ag8SnSe6", "space_group": "Pmn2_1", "property": "relaxed structure and ground state", "method": {"name": "optB88-vdW", "program": "VASP 6.6.1", "in_general": "The crystal is relaxed with density functional theory in VASP, a plane-wave PAW code, using optB88-vdW, a nonlocal van der Waals functional, with spin. DFT starts from a learned potential's guess (PET-MAD or PET-OMat) where that lies near the starting structure, and from the starting structure too where the guess goes far. A few collinear magnetic orders are tried wherever a moment survives, and the relaxation keeps the starting symmetry unless such an order lowers it. All this is at 0 K, for perfectly ordered crystals, without zero-point energy, spin–orbit coupling or a Hubbard U. VASP gives the energies, forces and stresses, and our own optimiser moves the atoms and the cell, with the stress corrected for the finite cutoff."}, "values": {"volume_Å3_per_atom": 23.51, "density_g_per_cm3": 6.85, "formation_energy_eV_per_atom": -0.125, "band_gap_eV": 0.0, "magnetic_order": "none"}, "structure": {"cell": {"a": 8.11, "b": 7.846, "c": 11.086}, "sites": [["Ag", "2a", 0, 0.1286, 0], ["Ag", "2a", 0, 0.2097, 0.4264], ["Ag", "4b", 0.2168, 0.6677, 0.0955], ["Ag", "4b", 0.2121, 0.6097, 0.8246], ["Ag", "4b", 0.1918, 0.0389, 0.2209], ["Sn", "2a", 0, 0.7483, 0.4745], ["Se", "2a", 0, 0.3233, 0.2002], ["Se", "2a", 0, 0.4988, 0.6245], ["Se", "2a", 0, 0.7959, 0.9528], ["Se", "2a", 0, 1.0076, 0.6137], ["Se", "4b", 0.239, 0.2513, 0.8458]], "relaxed_in": "optB88-vdW", "starting_structure": "a measured one from the Crystallography Open Database", "before_relaxation": {"space_group": "Pmn2_1", "cell": {"a": 7.917, "b": 7.822, "c": 11.045}, "sites": [["Ag", "2a", 0, 0.1106, 0], ["Ag", "2a", 0, 0.2229, 0.4368], ["Ag", "4b", 0.1839, 0.6562, 0.1106], ["Ag", "4b", 0.2044, 0.6023, 0.8099], ["Ag", "4b", 0.2058, 0.0287, 0.2284], ["Sn", "2a", 0, 0.7501, 0.4726], ["Se", "2a", 0, 0.303, 0.1999], ["Se", "2a", 0, 0.497, 0.6628], ["Se", "2a", 0, 0.784, 0.9569], ["Se", "2a", 0, 0.992, 0.6109], ["Se", "4b", 0.2387, 0.2485, 0.8506]]}}, "measured": ["Measured at an unlisted temperature: a = 7.917 Å, b = 7.822 Å and c = 11.045 Å (Gulay et al., Journal of Alloys and Compounds, 2002; COD 1509989). The relaxed volume is 3.1% larger. In the measured cell, the relaxed fractional coordinates put the farthest atom 0.37 Å from its measured place. One Ag atom's nearest neighbours in the measured crystal include Se at 2.44 Å, and in the relaxed one those two lie 2.94 Å apart."], "notes_on_the_results": {"notes": ["Relaxed Ag₈SnSe₆: space group Pmn2_1, 30 atoms in the primitive cell, 23.51 Å³ per atom, 6.85 g/cm³", "Neighbours: Ag1 has 4 Se (1 at 2.66, 1 at 2.69 and 2 at 2.76 Å) and 2 Ag at 2.99 Å [AgSe₄, with angles of 89, 103, 108 and 136°]. Ag2 has 3 Se (1 at 2.61, 1 at 2.66 and 1 at 3.16 Å) and 6 Ag (2 at 2.96, 2 at 3.07 and 2 at 3.12 Å). Ag3 has 5 Se (3 at 2.57 to 2.87 and 2 at 3.43 to 3.44 Å) and 4 Ag at 3.04 to 3.39 Å. Ag4 has 4 Se at 2.67 to 2.94 Å and 5 Ag at 2.96 to 3.44 Å. Ag5 has 3 Se (1 at 2.72, 1 at 2.73 and 1 at 2.79 Å) and 5 Ag at 2.99 to 3.23 Å. Sn has 4 Se (3 at 2.55 and 1 at 2.57 Å) [SnSe₄ tetrahedron, angles 102 to 112°]. Se1 has 8 Ag (6 at 2.66 to 2.76 and 2 at 3.43 Å). Se2 has 1 Sn at 2.57 Å and 5 Ag (2 at 2.66, 2 at 2.94 and 1 at 3.16 Å). Se3 has 5 Ag (2 at 2.57, 1 at 2.66 and 2 at 2.67 Å). Se4 has 1 Sn at 2.55 Å and 5 Ag (1 at 2.61, 2 at 2.79 and 2 at 3.44 Å). Se5 has 1 Sn at 2.55 Å and 4 Ag at 2.72 to 2.87 Å. The shortest Ag–Sn distance is 3.66 Å.", "DFT ends in this structure both from the starting structure and from a learned potential's guess.", "Formation energy: −0.125 eV per atom, from fcc Ag (space group Fm-3m), grey Sn (space group Fd-3m) and trigonal Se (space group P3_121).", "Magnetism: no moments. No lower state came from starting with parallel spins.", "Band gap (optB88-vdW): none, or under 0.05 eV, as the valence and conduction bands touch or nearly do. The density of states at the Fermi level, averaged over about 0.1 eV, is under 0.02 per eV per atom."]}, "run_times": {"this_calculation": ["The learned potential PET-MAD, first guess at the structure, which DFT may not use (30 atoms): 13 s on 4 vCPUs (AMD EPYC).", "VASP, optB88-vdW single point, 5 runs (30 atoms): from 4.6 min (8 k-points, spin-polarised, light settings) to 11 min (72 k-points) on 32 vCPUs, summing to 35 min.", "The learned potential PET-OMat, finite-difference Hessian to precondition DFT's relaxation, 2 runs (30 atoms): 10 to 14 s each on 4 vCPUs.", "VASP, optB88-vdW relaxation, 2 runs (30 atoms): 22 min (36 k-points, 5 steps) and 80 min (18 k-points, 19 steps) on 32 vCPUs (AMD EPYC).", "VASP, optB88-vdW single point with band energies (30 atoms, 72 k-points, bands at 190 k-points): 75 min on 32 vCPUs (AMD EPYC).", "Together these used 113 vCPU-hours."]}}